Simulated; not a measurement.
{"formula": "Sc4InSnC2", "space_group": "P-6m2", "property": "Bader charges", "method": {"name": "r²SCAN, with Bader's analysis of the density", "program": "our DFT code", "known_error": "In our tests on over 100 crystals, our DFT code's and VASP's mean charges of an element differed by 0.01 e in the median, and by about 0.3 e at most, in perchlorates, where our DFT code's match a calculation with all the electrons."}, "notes": ["A Bader charge is not an oxidation state: in a salt it's usually smaller, and in an alloy it also counts how the atoms share the space.", "Our own script averages the atoms' charges, and gives any maximum of the density on a bond between two like atoms of a non-metal or metalloid to those atoms.", "Electrons between the atoms, as in an electride, count as an atom's unless the density has a maximum there.", "The values leave out spin–orbit coupling."], "structure": {"cell": {"a": 3.364, "c": 15.009}, "sites": [["Sc", "2g", 0, 0, 0.3332], ["Sc", "2h", "1/3", "2/3", 0.171], ["In", "1a", 0, 0, 0], ["Sn", "1d", "1/3", "2/3", 0.5], ["C", "2i", "2/3", "1/3", 0.2536]], "relaxed_in": "r²SCAN", "starting_structure": "a calculated one from the Open Quantum Materials Database"}, "values": {"mean_charges_e": {"Sc": 1.65, "In": -1.08, "Sn": -1.04, "C": -2.23}, "mean_basin_volumes_Å3": {"Sc": 11.0, "In": 33.8, "Sn": 32.9, "C": 18.1}}, "ground_state": {"method": "r²SCAN", "program": "our DFT code", "energy_above_hull_meV_per_atom": 3, "magnetic_order": "none"}, "run_times": {"this_property": ["Our DFT code, r²SCAN single point with Bader charges (8 atoms, 900 k-points): 24 s on 4 vCPUs (AMD EPYC)."]}}